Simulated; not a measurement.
{"formula": "PdCuAg2", "space_group": "F-43m", "property": "plasma frequency and Fermi velocity", "method": {"name": "r²SCAN", "program": "The DFT code and BoltzTraP2 26.3.1", "known_error": "In our tests on 28 metals, its plasma frequencies missed the measured ones by 13% in the median and were mostly too high, most of all in the magnets Fe and FeSn, at 1.7 and 2.6 times the measured."}, "notes": ["BoltzTraP2 interpolated the bands from 120 irreducible k-points. The sums over the Fermi surface are at 300 K, without spin–orbit coupling. The plasma frequency is Drude's, unscreened. All electrons are taken to have one mean free path λ, which isn't calculated. Correlations that make electrons heavier are left out."], "structure": {"cell": {"a": 6.258}, "sites": [["Pd", "4a", 0, 0, 0], ["Cu", "4c", 0.25, 0.25, 0.25], ["Ag", "4b", 0.5, 0.5, 0.5], ["Ag", "4d", 0.75, 0.75, 0.75]], "relaxed_in": "r²SCAN", "starting_structure": "a calculated one from the Open Quantum Materials Database"}, "values": {"plasma_frequency_eV": 7.01, "rms_fermi_velocity_1e5_m_per_s": 10.6, "resistivity_times_mean_free_path_1e-16_ohm_m2": 10.8}, "ground_state": {"method": "r²SCAN", "program": "dft", "energy_above_hull_meV_per_atom": 99, "magnetic_order": "none"}, "notes_on_the_results": {"notes": ["On their own k-mesh, these sums have 0.26 states per eV and atom at the Fermi level."]}, "run_times": {"this_property": ["r²SCAN single point with band energies, 3 runs (4 atoms, 9×9×9 k-mesh): from 9 s (bands at 56 k-points) to 27 s (bands at 320 k-points) on 4 vCPUs (Intel Xeon), summing to 50 s.", "BoltzTraP2, band interpolation and Boltzmann transport, 2 runs (4 atoms, 3 bands): 8 s (56 irreducible k-points) and 13 s (120 irreducible k-points) on 4 vCPUs (AMD EPYC).", "Together these used 4.7 vCPU-minutes."]}}